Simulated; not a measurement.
{"formula": "LiPb2BiTe4", "space_group": "P2/m", "property": "relaxed structure and formation energy", "method": {"name": "r²SCAN+rVV10", "program": "dft"}, "notes": ["A learned potential took the relaxation's first steps, and DFT finished it. No distortion of lower symmetry was looked for, except any that an order of spins or orbitals brings, so the crystal may be unstable against one.", "The hull is built from a list of measured and predicted phases of these elements, in the same method. Most of those were relaxed by a learned potential and then loosely by DFT, which in a few left the potential's cell as it was.", "Without spin–orbit coupling, which lowers free atoms of Tl, Pb, Bi and Po, the cohesive energy is too high.", "A label such as Pb1 counts that element's sites, in the structure's order.", "The formation energy is relative to bcc Li, fcc Pb, rhombohedral Bi and trigonal Te.", "Our list of phases has no other structure of this formula, so none was compared.", "Without spin–orbit coupling, the gap in r²SCAN+rVV10 of a compound of Pb, Bi or Po can be far wider than the real one, as it is in PbTe and Bi₂Te₃.", "With spin–orbit coupling a gap in r²SCAN+rVV10 is usually too narrow, so it needn't be nearer the real one than the gap without."], "caution": "Some of these results are doubtful; see the notes after them.", "values": {"formation_energy_eV_per_atom": -0.518, "energy_above_hull_meV_per_atom": 32, "cohesive_energy_eV_per_atom": 3.07, "band_gap_eV": 0.27, "gap_is_direct": false, "least_direct_gap_eV": 0.57, "density_g_per_cm3": 7.47, "volume_Å3_per_atom": 31.69, "magnetic_order": "none", "formation_energy_with_spin_orbit_eV_per_atom": -0.453, "band_gap_with_spin_orbit_eV": 0.0, "states_at_fermi_level_with_spin_orbit_per_eV_per_atom": null, "dimensions_of_bonding": 3, "is_polar": false, "nearest_neighbours_Å": {"Li–Te": 3.02, "Bi–Te": 3.12, "Pb–Te": 3.18}, "neighbours": {"Li": "6 Te (2 at 3.02 and 4 at 3.10 Å) [LiTe₆ octahedron]", "Pb1": "6 Te (2 at 3.18 and 4 at 3.21 Å) [PbTe₆ octahedron, angles 86 to 94°]", "Pb2": "6 Te (4 at 3.25 and 2 at 3.27 Å) [PbTe₆ octahedron]", "Bi": "6 Te (2 at 3.12 and 4 at 3.14 Å) [BiTe₆ octahedron, angles 87 to 93°]", "Te1": "1 Li at 3.02 Å, 2 Bi at 3.14 Å and 3 Pb (2 at 3.21 and 1 at 3.27 Å)", "Te2": "2 Li at 3.10 Å, 1 Bi at 3.12 Å and 3 Pb (1 at 3.18 and 2 at 3.25 Å)"}, "lowest_mixture_of_other_formulas": [{"formula": "PbBi2Te4", "space_group": "R-3m", "share_of_atoms": 0.438, "formation_energy_eV_per_atom": -0.334, "structure_is_from": "the Materials Project"}, {"formula": "PbTe", "space_group": "Fm-3m", "share_of_atoms": 0.375, "formation_energy_eV_per_atom": -0.489, "structure_is_from": "the Materials Project"}, {"formula": "Li2Te", "space_group": "Fm-3m", "share_of_atoms": 0.188, "formation_energy_eV_per_atom": -1.178, "structure_is_from": "the Materials Project"}], "energy_above_that_mixture_meV_per_atom": 32}, "structure": {"cell": {"a": 7.711, "b": 4.489, "c": 7.744, "beta": 108.99}, "sites": [["Li", "1a", 0, 0, 0], ["Pb", "1f", 0, 0.5, 0.5], ["Pb", "1g", 0.5, 0, 0.5], ["Bi", "1e", 0.5, 0.5, 0], ["Te", "2m", 0.246, 0, 0.7652], ["Te", "2n", 0.2401, 0.5, 0.2353]], "relaxed_in": "r²SCAN+rVV10", "before_relaxation": {"source": "a calculated one from the Alexandria database", "space_group": "P2/m", "cell": {"a": 7.777, "b": 4.536, "c": 7.817, "beta": 108.99}, "sites": [["Li", "1a", 0, 0, 0], ["Pb", "1f", 0, 0.5, 0.5], ["Pb", "1g", 0.5, 0, 0.5], ["Bi", "1e", 0.5, 0.5, 0], ["Te", "2m", 0.2459, 0, 0.7671], ["Te", "2n", 0.2395, 0.5, 0.2338]]}}, "notes_on_the_results": {"notes": ["The values with spin–orbit coupling rest on a further run, with no atom moved. All the others leave it out. In our tests on four compounds of Pb, formation energies lay 0.12 eV per atom below measured enthalpies on average without the coupling, and 0.03 below with it. Its states at the Fermi level have no value with spin–orbit coupling, since the mesh of k-points doesn't resolve so few.", "With a gap as narrow as this crystal's, r²SCAN+rVV10 can put the wrong valley lowest, as it does in Ge.", "Through its 6 Te, Li shares edges with 2 Li, 6 Pb and 4 Bi, and corners with 6 Pb. Through its 6 Te, Pb1 shares edges with 4 Li, 6 Pb and 2 Bi, and corners with 6 Bi. Through its 6 Te, Pb2 shares edges with 2 Li, 6 Pb and 4 Bi, and corners with 6 Li. Through its 6 Te, Bi shares edges with 4 Li, 6 Pb and 2 Bi, and corners with 6 Pb.", "No moments survive from a start with parallel spins.", "The band gap is indirect, from a point near k = (0.1, 0, 0.45) to Γ. The least direct gap lies at Γ. Here k is in the reciprocal axes of the conventional cell.", "With spin–orbit coupling it has no gap, as the valence and conduction bands overlap by at least 0.23 eV."], "on_the_method": {"known_error": "On compounds with a large volume per atom in our tests, it missed measured formation enthalpies by 0.06 eV per atom and volumes by 1.7% on average. Its competing phases and elements may have used any of our builds. Put on one zero, their energies agreed within 0.13 meV per atom in nine of ten, but about one magnetic run in fifty ended in another state."}}, "run_times": {"relaxation_and_ground_state": ["The learned potential PET-MAD, first guess at the structure, which DFT may not use (8 atoms): 11 s on 4 vCPUs (AMD EPYC).", "r²SCAN+rVV10 single point, 5 runs (8 atoms): from 11 s (54 k-points) to 25 s (144 k-points) on 4 vCPUs (Intel Xeon), summing to 91 s.", "r²SCAN+rVV10 relaxation (8 atoms, 80 k-points, 5 steps): 13 s on 16 vCPUs (Intel Xeon).", "r²SCAN+rVV10 single point with band energies, 3 runs (8 atoms, 96 k-points): from 10 s (bands at 61 k-points) to 14 s (bands at 42 k-points) on 16 vCPUs (Intel Xeon), summing to 36 s.", "r²SCAN+rVV10 single point with band energies (8 atoms, 96 k-points, bands at 6 k-points): 18 s on 4 vCPUs (Intel Xeon).", "r²SCAN+rVV10+SOC single point with band energies (8 atoms, 54 k-points, bands at 15 k-points): 19 s on 16 vCPUs (Intel Xeon).", "r²SCAN+rVV10+SOC single point with density of states (8 atoms, 80 k-points, 640-point k-mesh for the density of states): 52 s on 16 vCPUs (Intel Xeon).", "Together these used 40 vCPU-minutes."]}}